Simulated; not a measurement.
{"formula": "Ga8SbAs7", "space_group": "F-43m", "property": "point defect", "of": {"defect": "Cr on Ga's site", "site": ["Ga", "16e", 0.1295, 0.1295, 0.1295]}, "method": {"name": "r²SCAN supercell at one k-point, searched from several starting structures in PBEsol, corrected for its size, and set against HSE06's band edges, with the energies of the states that are stable or nearly so from a larger supercell of 128 atoms", "program": "VASP 6.6.1, with our DFT code for the band edges and the permittivity, and pydefect 0.10.1 for the correction", "known_error": "Twenty-nine levels of Ti to Cu, nearly all in tetrahedral semiconductors, were 0.2 eV from measured ones on average, but both in gaps of over 3.5 eV were 0.8 too high; formation energies were 0.5 eV off for Schottky and Frenkel pairs, nearly all in halides, and a like calculation of neutral oxygen vacancies was 0.8 eV off; those tests had no larger supercell."}, "notes": ["Where Cr has a partly filled d or f shell, its levels are less sure, since r²SCAN misplaces such a shell.", "The remaining notes are on the crystal's structure and ground state.", "With spin–orbit coupling a gap in r²SCAN is usually too narrow, so it needn't be nearer the real one than the gap without."], "caution": "Some of these results are doubtful; see the notes after them.", "structure": {"cell": {"a": 11.455}, "sites": [["Ga", "16e", 0.1295, 0.1295, 0.1295], ["Ga", "16e", 0.6247, 0.6247, 0.6247], ["Sb", "4a", 0, 0, 0], ["As", "4b", 0.5, 0.5, 0.5], ["As", "24g", 0.0001, 0.25, 0.25]], "relaxed_in": "r²SCAN", "starting_structure": "an ordered model of a disordered alloy, made by putting other elements into a structure from the Materials Project or the Crystallography Open Database and relaxing it with the learned potential PET-OMat"}, "values": {"host_band_gap_eV": 0.91, "stable_charges": [0, -1], "transition_levels": [{"charges": "0/-1", "above_valence_band_eV": 0.8, "below_conduction_band_eV": 0.12}], "formation_energy_with_fermi_level_at_valence_band_top_eV": {"0": 1.19, "-1": 1.98}, "formation_energy_with_fermi_level_in_mid_gap_eV": 1.19, "growth_for_these_energies": {"favours_the_defect": "most", "chemical_potentials_from_elements_at_0_K_eV": {"Cr": -0.08, "Ga": -0.18}, "in_equilibrium_with": ["the phases into which the crystal would decompose, in its place", "solid GaSb from the Materials Project", "solid CrAs from the Materials Project"]}, "unpaired_electrons": {"0": 3, "-1": 4}}, "ground_state": {"method": "r²SCAN", "program": "our DFT code", "energy_above_hull_meV_per_atom": 18, "magnetic_order": "none"}, "notes_on_the_results": {"notes": ["Charges from +3 to −1 were calculated, in a supercell of 64 atoms whose images lie 11.5 Å apart. There, at one mean-value k-point, away from Γ, VASP relaxed 62 defect structures with PBEsol, and then, with r²SCAN, the best at each charge that the defect held. A relaxation stops, often at its first step in the second functional, once it is predicted to gain under 4 meV more in the first or 8 meV in the second, and that gain is counted. One that runs out of steps may have up to 50 meV left. The size correction (after Kumagai and Oba) uses a static permittivity of 13.2, from our DFT code's perturbation theory with r²SCAN. That functional gives this crystal a direct gap of only 0.55 eV, so the permittivity is a rough one, from a coarse k-mesh that avoids the points of high symmetry. Each of two sites of Ga had its own search through the charges. The numbers here are for the site Ga1, on which the defect costs least in r²SCAN, to within 0.05 eV, at a charge of 0.", "Aligned by the mean electrostatic potential, HSE06's valence-band top lies 0.16 eV below r²SCAN's, and its conduction-band bottom 0.23 eV above r²SCAN's, whose gap is 0.53 eV with the supercell's settings. These values leave out spin–orbit coupling, which narrows the ground state's gap by 0.14 eV. Unless it is said below, a deep level stays put while those edges move, so its depth changes by that edge's shift.", "With r²SCAN, VASP also relaxed the states that are stable or nearly so in a larger supercell, of 128 atoms whose images lie 16.2 Å apart, and corrected them likewise. That changed their energies by −0.01 eV at +1, +0.13 eV at 0 and +0.13 eV at −1. The results include those changes, while the structures and any other state's energy are the first cell's. Counting from the valence-band top, the first cell alone gave (0/−1) at 0.80 eV. A still larger cell might move the formation energy by up to as much again, either way.", "No positive state was found to be stable in the gap (though the crossing (+1/0) lies only 0.03 eV inside the valence band).", "At a charge of 0, with three unpaired electrons and 84% of the atoms' spin on one Cr, it has 3 As at 2.44 Å and 1 Sb at 2.62 Å, where Ga had 3 As at 2.45 Å and 1 Sb at 2.57 Å. At a charge of −1, with four unpaired electrons and 86% of the atoms' spin on one Cr, it has 3 As at 2.45 Å and 1 Sb at 2.63 Å, where Ga had 3 As at 2.45 Å and 1 Sb at 2.57 Å.", "These energies put the crystal 18 meV per atom above its competing phases of other formulas, which is within the functional's error, so it is taken as level with them, which narrows the chemical potentials' range or fixes them.", "The levels on the other site are only for information, and are from r²SCAN's energies in the first supercell, counted from HSE06's valence-band top. On Ga2 it costs 0.12 eV more in mid-gap, and has (0/−1) at 0.67 eV.", "These numbers aren't settled, and are only for information. With the Fermi level at the valence-band top, the formation energy came out at 1.22 eV at a charge of +1.", "With the Fermi level at the valence-band top, the formation energy is 3.18 eV at a charge of +3. By these runs that charge is never stable, and in a larger cell the defect may not keep it.", "The level (0/−1) lies inside r²SCAN's own conduction band, and would leave the gap if it moved with that edge to HSE06's. Only the nearest neighbours are listed, so longer bonds may be left out. An element's sites are numbered in the order in which the structure lists them.", "The remaining notes are on the crystal's structure and ground state.", "Without spin–orbit coupling, a narrow gap in r²SCAN of a compound of Sb, Te, Hg or Tl can be too wide as well as too narrow."]}, "run_times": {"this_property": ["Our DFT code, r²SCAN single point (16 atoms, 3×3×3 k-mesh): 9 s on 4 vCPUs (Intel Xeon Platinum 8488C).", "Our DFT code, HSE06 single point (16 atoms, 4×4×4 k-mesh): 40 s on 16 vCPUs (AMD EPYC).", "Our DFT code, r²SCAN single point with band energies (16 atoms, 4×4×4 k-mesh, bands at 4 k-points): 15 s on 4 vCPUs (Intel Xeon 6975P-C).", "Our DFT code, r²SCAN DFPT permittivity and Born charges with their ground state (16 atoms, 3×3×3 k-mesh): 7.4 min on 4 vCPUs (Intel Xeon Platinum 8175M).", "Our DFT code, r²SCAN DFPT Γ-point phonons with their ground state (16 atoms, 3×3×3 k-mesh): 15 min on 16 vCPUs (AMD EPYC).", "pydefect, finite-size charge corrections, 65 runs: 1 to 5 s each on 4 vCPUs, summing to 2.4 min.", "Its runs, timed or not, include those on the perfect crystal, and any on an element, but not those behind its hull of competing phases."]}}